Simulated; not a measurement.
{"formula": "Ba8Ag2In3", "space_group": "Cmmm", "property": "magnetic ground state among collinear orders", "method": {"name": "r²SCAN", "program": "dft", "known_error": "On metals with no moment on V to Ni or in an f shell in our tests, it told rightly whether a magnet has a net moment or is an antiferromagnet in 4 of 7, gave moments to 7 of 18 that have no magnetic order, and made weak magnets' moments several times too large. Its competing phases and elements may have used any of our builds. Put on one zero, their energies agreed within 0.13 meV per atom in nine of ten, but about one magnetic run in fifty ended in another state."}, "notes": ["The moments are spins alone, and a site's is that within a sphere whose radius is about 0.4 of its atom's shortest bond.", "A label such as Ba1 counts that element's sites, in the structure's order.", "The polarisation is averaged over about 0.1 eV."], "caution": "Some of these results are doubtful; see the notes after them.", "structure": {"cell": {"a": 11.704, "b": 17.11, "c": 5.819}, "sites": [["Ba", "4i", 0, 0.1227, 0], ["Ba", "4i", 0, 0.372, 0], ["Ba", "8q", 0.2464, 0.3744, 0.5], ["Ag", "4j", 0, 0.2473, 0.5], ["In", "2c", 0.5, 0, 0.5], ["In", "4g", 0.2541, 0, 0]], "relaxed_in": "r²SCAN", "starting_structure": "a calculated one from the Alexandria database"}, "values": {"magnetic_order": "ferromagnetic", "kind_of_order_is_decided_in_this_method": false, "net_moment_μB_per_formula_unit": 1.73, "magnetisation_T": 0.035, "site_moments_μB": {"Ba1": 0.05, "Ba2": 0.04, "Ba3": 0.04, "Ag": 0.05, "In1": 0.06, "In2": 0.03}, "spin_polarisation_at_fermi_level_percent": 18, "list_of_orders": [{"order": "parallel spins", "energy_meV_per_magnetic_atom": 0}, {"order": "no moments", "energy_meV_per_magnetic_atom": 17.3}]}, "ground_state": {"method": "r²SCAN", "program": "dft", "energy_above_hull_meV_per_atom": 77}, "notes_on_the_results": {"notes": ["A rougher run with slight opposed spins ended close enough in energy to parallel spins that those may not be the lowest, so the kind of order isn't decided.", "By their coarse meshes of k-points, the list's energies can be several meV off.", "DFT often gives a metal weak moments that the real one lacks, so this one's may not be real.", "This is the lowest state found from six collinear starts. The list's distances and energies, per Ag, are from rougher runs with fewer k-points, on the structure relaxed from parallel spins. With the two compared states relaxed and with the full k-points, the best other state lies 18.1 meV per Ag higher. Most of the moment lies outside the spheres of the atoms that count as magnetic, so these energies aren't couplings between those atoms' spins. One rougher run, whose opposed spins are slight within the atomic spheres, ended 5.5 meV per Ag above parallel spins, and isn't counted among the other states. So parallel spins may lead by less or not at all."]}}